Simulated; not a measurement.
{"formula": "MgMn2(PO4)2F2", "space_group": "P1", "property": "refractive index and optical absorption", "method": {"name": "r²SCAN+U by independent particles, moved to HSE06's gap, without excitons, local fields, phonons or spin–orbit coupling", "program": "dft", "known_error": "We have no test on magnets, and in our tests on 54 other crystals with direct gaps over 1.2 eV, it missed the refractive index measured below the gap by 3% on average."}, "notes": ["The onsets share the error of HSE06's gap. In our tests on 44 magnetic insulators of 3d metals, HSE06 missed the measured gap, mostly an edge of absorption, by 0.7 eV on average, and was usually too wide.", "Coordinates of k are in the reciprocal axes of the conventional cell.", "The remaining notes are on the crystal's structure and ground state.", "In our tests on oxides, the gap in r²SCAN with a U missed measured ones by 0.5 eV on average, and was about as often too wide as too narrow.", "r²SCAN+U can choose the wrong magnetic order, or give one to a crystal that really has none."], "caution": "Some of these results are doubtful; see the notes after them.", "values": {"refractive_index_at_long_wavelengths": 1.74, "electronic_permittivity": 3.03, "refractive_index_at_589_nm": 1.79, "refractive_index_at_589_nm_by_polarisation": {"at 34° from b": 1.72, "at 18° from c": 1.79, "at 21° from a": 1.86}, "birefringence_at_long_wavelengths": 0.122, "birefringence_at_589_nm": 0.135, "abbe_number": 18, "onset_of_direct_absorption_at_1_per_μm_eV": 3.26, "onset_above_band_gap_eV": 0.05, "onset_of_direct_absorption_at_10_per_μm_eV": 3.48, "direct_absorption_at_589_nm_per_μm": 0, "efficiency_of_an_ideal_solar_cell_0.5_μm_thick_by_direct_absorption_percent": 2.4}, "structure": {"cell": {"a": 5.129, "b": 5.35, "c": 7.379, "alpha": 107.37, "beta": 108.01, "gamma": 98.68}, "sites": [["Mg", "1a", 0, 0, 0], ["Mn", "1a", 0.4582, 0.7476, 0.176], ["Mn", "1a", 0.9547, 0.2608, 0.6555], ["P", "1a", 0.366, 0.3091, 0.406], ["P", "1a", 0.5506, 0.2154, 0.9289], ["O", "1a", 0.2215, 0.1121, 0.8232], ["O", "1a", 0.2341, 0.3904, 0.5662], ["O", "1a", 0.2588, 0.4124, 0.2312], ["O", "1a", 0.2628, 0.9926, 0.288], ["O", "1a", 0.6379, 0.5255, 0.0303], ["O", "1a", 0.6505, 0.0648, 0.0733], ["O", "1a", 0.6899, 0.4105, 0.5136], ["O", "1a", 0.71, 0.1318, 0.7821], ["F", "1a", 0.12, 0.6569, 0.927], ["F", "1a", 0.7788, 0.887, 0.4146]], "relaxed_in": "r²SCAN+U (U = 1.7 eV on Mn)", "starting_structure": "a calculated one from the Materials Project"}, "ground_state": {"method": "r²SCAN+U", "program": "dft", "energy_above_hull_meV_per_atom": 74, "magnetic_order": "ferromagnetic"}, "notes_on_the_results": {"notes": ["Every transition is moved up by 1.65 eV, which makes the least direct gap 3.22 eV, as in HSE06. That is also its band gap, to within 0.02 eV.", "The transition across r²SCAN+U's least direct gap, at the zone-boundary point k = (0.5, 0, −0.5), is weak: its Kane energy 2|p|²/m is 0.05 eV, as a mean over polarisations. No transition at that point up to 3.0 eV higher has a mean Kane energy of 1 eV.", "Some polarisation reaches 1 per μm at 3.23 eV, and at 3.41 eV all of them do, a spread of 0.18 eV. The first polarisation lies at 28° from c and the last at 36° from b, 77° apart.", "Up to 10 eV, the mean ε₂, smoothed by 0.1 eV, has peaks of 0.89 at 3.5 eV, 1.2 at 4.0 eV, 1.6 at 4.7 eV and 1.7 at 8.2 eV.", "The shift exceeds the gap that it corrects, so the strength of the absorption near the edge is uncertain. Where that absorption is strong, the index is uncertain too, even at long wavelengths. In a magnet one shift for all transitions is crude, and those within an ion's own shell, which colour many such crystals, are missing.", "The remaining notes are on the crystal's structure and ground state.", "Another structure of this formula, one from the Materials Project in space group P-1, lies 18 meV per atom below the crystal."]}, "run_times": {"this_property": ["HSE06 single point with band energies (15 atoms, 45 k-points, bands at 10 k-points, spin-polarised): 55 s on 16 vCPUs (AMD EPYC).", "r²SCAN+U single point with independent-particle optics (15 atoms, 300 k-points, 111 bands, k·p interpolation between the k-points, spin-polarised): 2.4 min on 16 vCPUs (AMD EPYC).", "r²SCAN+U single point with independent-particle optics (15 atoms, 300 k-points, 1 k-point for the optics, 31 empty bands, spin-polarised): 1.8 min on 16 vCPUs (AMD EPYC).", "Together these used 81 vCPU-minutes."]}}